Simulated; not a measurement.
{"what": "The passage of one Li atom through monolayer 1T-SnS₂ with two S vacancies, one in each face and as close as they can be.", "series": ["Metals through monolayer 1T-SnS₂ with two S vacancies, one in each face and as close as they can be (the metal changes)", "Li through openings in monolayer 1T-SnS₂ (the opening changes)", "Li through sheets with two chalcogen vacancies, one in each face and as close as they can be (the sheet changes)"], "method": "Plane-wave PAW DFT in our DFT code, with a smooth cutoff about 330 eV, Gaussian smearing of 0.01 eV, a dipole correction and a search for lower electronic states at each minimum and top. Structures, and every value that names no other method, are from r²SCAN+rVV10 on Γ alone, at its own lattice constant. The values of HSE06+rVV10, rev-vdW-DF2, RPBE are single points at those structures, and not their own minima or saddles. HSE06's rVV10 has our DFT code's own fitted damping. RPBE has no dispersion. Each value under energies includes the change that r²SCAN+rVV10 gave on a Γ-centred 3×3 k-mesh. The periodic cell is neutral, with one guest, and the sheet free-standing, with no substrate, metal film or field. Energies are static, with no zero-point or thermal terms, and with collinear spin and no spin–orbit coupling.", "search": "The learned potential PET-MAD-S 1.6 proposed the structures: it dropped the atom on up to ten spots of each face (or of one, where they're alike) and put it at 16 random places in the sheet, all within 3.4 Å of the defect's middle, and relaxed 6 ways through, of which 2 had their minima relaxed in DFT. The minima and tops given here were then relaxed in r²SCAN+rVV10, with every atom free and the cell fixed, the tops by a climbing elastic band. The atom was also dropped into the widest channel in r²SCAN+rVV10 itself. The path is the lowest over all those hops, which may be joined through copies by symmetry. Hops that looked far lower than the highest weren't climbed. No path was tried on which the atom stays behind in place of one of the sheet's, so a lower route may exist.", "lab_check": "The barriers are unchecked, as we found no measured one for a metal's passage through a known opening. Against related measurements, mostly on supported sheets or bulk crystals, r²SCAN+rVV10 missed two of our marks. Taking a top under the free atom's energy plus 0.3 eV as passable, it gave 4 of 5 reported outcomes (3 of them inferred with DFT's help), but not the only one that was blocked, Au at bilayer silica. For K on graphene it gave a binding 46% (0.46 eV) stronger, and a height just over 7% lower, than those on graphite, against marks of 25% and 7%. It met our marks on 6 bond lengths in graphene's holes (1.2% off on average; 4 are EXAFS fits of N-doped carbon powders) and on adatoms' sites and magnetism (5 of 6 right, but not Co's site).", "known_errors": "The search can miss a lower path or minimum. A second one, with other random starts and twice the effort, moved 5 of 58 random cases' barriers by over 0.1 eV: one down by 0.4 eV (53%), and four up by 8 to 14%. Another learned potential led DFT to a barrier over 0.1 eV lower in 2 of 27 (by 4 to 5%), and to such a deeper minimum in 1 of 28 (by 7% of its binding). Cells about twice as large moved 10 barriers by 0.05 eV on average (1.5% of their mean, but 45% of the smallest), and their binding energies by up to 7%, though the cases that depend most on the k-mesh weren't among them. In 4 cases VASP, on the same structures, differed by up to 0.02 eV in the barrier (at most 8%) and up to 0.13 eV in the binding energy (29% of that one).", "definitions": "A minimum counts if the guest has pulled none of the sheet's atoms from its place and lies within 4.2 Å of the defect's axis, or else only where no other was found. A landing is the lowest such one that an atom dropped from that side relaxed into, which can lie within the sheet, or at which the proposed paths stopped at over 2.0 Å from the middle on that side, if the way from there has the same top. A barrier is the path's top over that landing, so it leaves out the energy to get away again afterwards. The binding energy is the free atom's and the empty sheet's, less that of the deepest minimum that counts, which needn't lie on the path. A height is over the sheet's middle plane, as that lies about the atom. The solid metal is bcc Li. An atom is out of its place if it has lost over half of its bonds or, except at a landing, if the guest has taken its site. Such exchanges weren't searched for, and can lie much deeper.", "empty_sheet": {"cell": "Sn16S30", "unstrained_lattice_constant_A": 3.655, "faces_are_alike": true, "widest_straight_channel_radius_to_the_nuclei_A": 2.09, "cell_moment_muB": {"r²SCAN+rVV10": 0.0, "HSE06+rVV10": 0.0, "rev-vdW-DF2": 0.0, "RPBE": 0.0}, "highest_filled_and_lowest_empty_level_from_the_upper_vacuum_eV": {"r²SCAN+rVV10": [-6.17, -5.03], "HSE06+rVV10": [-6.42, -4.85]}, "about": "This is the lowest form that was found from starts near the plain cut. One whose atoms have hopped to other sites could be lower.", "largest_move_as_the_opening_relaxed_A": 0.64}, "free_atom_moment_muB": {"r²SCAN+rVV10": 1.0, "HSE06+rVV10": 1.0, "rev-vdW-DF2": 1.0, "RPBE": 1.0}, "energies": {"barrier_from_above_eV": {"r²SCAN+rVV10": 1.31, "HSE06+rVV10": 1.21, "rev-vdW-DF2": 1.35, "RPBE": 1.2}, "binding_energy_eV": {"r²SCAN+rVV10": 2.83, "HSE06+rVV10": 2.74, "rev-vdW-DF2": 2.8, "RPBE": 2.5}, "top_over_the_free_atom_eV": {"r²SCAN+rVV10": -1.52, "HSE06+rVV10": -1.53, "rev-vdW-DF2": -1.46, "RPBE": -1.3}, "deepest_minimum_over_the_solid_metal_eV": {"r²SCAN+rVV10": -1.21}, "top_over_the_solid_metal_eV": {"r²SCAN+rVV10": 0.1}, "deepest_minimum_over_an_adatom_on_the_perfect_sheet_eV": {"r²SCAN+rVV10": -0.07, "HSE06+rVV10": -0.1, "rev-vdW-DF2": 0.01, "RPBE": 0.0}, "top_over_an_adatom_on_the_perfect_sheet_eV": {"r²SCAN+rVV10": 1.24, "HSE06+rVV10": 1.11, "rev-vdW-DF2": 1.36, "RPBE": 1.2}}, "agreement": {"barrier_from_above": "The 4 functionals span 0.15 eV (11% of r²SCAN+rVV10's value), and agree on the sign.", "binding_energy": "The 4 functionals span 0.33 eV (12% of r²SCAN+rVV10's value), and agree on the sign.", "top_over_the_free_atom": "The 4 functionals span 0.23 eV (15% of r²SCAN+rVV10's value), and agree on the sign."}, "rates": {"about": "log₁₀ of the passages a second of an atom at the upper landing, by Arrhenius's law with an assumed, and not calculated, attempt frequency of 10¹³ per second. It leaves out getting away on the far side, and the atom's leaving by easier ways.", "at_100_C": {"r²SCAN+rVV10": -4.7, "HSE06+rVV10": -3.3, "rev-vdW-DF2": -5.2, "RPBE": -3.2, "spread_in_decades": 2.0}, "at_400_C": {"r²SCAN+rVV10": 3.2, "HSE06+rVV10": 3.9, "rev-vdW-DF2": 2.9, "RPBE": 4.0, "spread_in_decades": 1.1}}, "landing_from_above": {"height_A": 2.87, "nearest_neighbours_A": {"S": [2.41, 2.42, 2.48]}, "guest_hirshfeld_moment_muB": 0.0, "guest_bader_charge_e": 0.91, "largest_move_of_a_sheet_atom_A": 0.28, "cell_moment_muB": {"r²SCAN+rVV10": 1.0, "HSE06+rVV10": 1.0, "rev-vdW-DF2": 1.0, "RPBE": 1.0}, "highest_filled_and_lowest_empty_level_from_the_upper_vacuum_eV": {"r²SCAN+rVV10": [-5.03, -4.69], "HSE06+rVV10": [-5.17, -4.53]}}, "top_of_the_path": {"height_A": -0.02, "nearest_neighbours_A": {"S": [2.27], "Sn": [2.53, 2.59, 2.78]}, "guest_hirshfeld_moment_muB": 0.01, "guest_bader_charge_e": 0.86, "sheet_bonds_opened": ["S–Sn from 2.74 to 3.34 Å", "S–Sn from 2.63 to 3.59 Å"], "largest_move_of_a_sheet_atom_A": 0.9, "cell_moment_muB": {"r²SCAN+rVV10": 1.0, "HSE06+rVV10": 1.0, "rev-vdW-DF2": 1.0, "RPBE": 1.0}, "highest_filled_and_lowest_empty_level_from_the_upper_vacuum_eV": {"r²SCAN+rVV10": [-5.79, -5.23], "HSE06+rVV10": [-6.01, -5.07]}, "energy_of_bending_the_sheet_alone_eV": 1.72}, "path": {"about": "From above to below, in r²SCAN+rVV10, without the finer mesh. Energies count from the landing from above, and the images' include the smearing's entropy.", "steps": [{"minimum_eV": 0.0, "height_A": 2.87, "nearest_neighbours_A": {"S": [2.41, 2.42, 2.48]}}, {"hop": "climbed", "top_eV": 0.43, "images_height_A": [2.87, 3.12, 3.05, 2.61, 2.64, 2.53, 2.86, 2.96, 2.9], "images_eV": [0.0, 0.12, 0.15, 0.39, 0.32, 0.43, 0.2, 0.13, 0.04], "images_cell_moment_muB": [1.0, 1.0, 1.0, 1.0, 1.0, 1.0, 1.0, 1.0, 1.0], "its_dips_relaxed": [{"minimum_eV": 0.0, "height_A": 2.92, "nearest_neighbours_A": {"S": [2.42, 2.44, 2.46]}}]}, {"minimum_eV": 0.04, "height_A": 2.9, "nearest_neighbours_A": {"S": [2.43, 2.44, 2.45]}}, {"hop": "climbed", "top_eV": 1.32, "images_height_A": [2.9, 3.1, 2.32, 1.12, -0.02, -1.69, -2.73, -3.13, -2.87], "images_eV": [0.04, 0.3, 0.41, 0.57, 1.32, 0.59, 0.16, 0.13, 0.0], "images_cell_moment_muB": [1.0, 1.0, 1.0, 1.0, 1.0, 1.0, 1.0, 1.0, 1.0]}, {"minimum_eV": 0.0, "height_A": -2.87, "nearest_neighbours_A": {"S": [2.41, 2.42, 2.48]}}], "crosses_this_far_from_the_axis_A": 1.2, "higher_paths_tops_eV": [1.49]}, "structures": {"about": "Cartesian positions in Å, from r²SCAN+rVV10, of the guest and of 24 of the sheet's atoms about its way.", "cell": [[14.62, 0.0, 0.0], [-7.31, 12.662, 0.0], [0.0, 0.0, 17.0]], "empty": ["Sn -0.93 1.43 -0.62", "Sn -2.73 4.71 -0.12", "S -0.83 3.43 1.08", "S -2.94 2.68 -1.66", "Sn 2.73 -4.71 0.12", "Sn 0.93 -1.43 0.62", "S 2.94 -2.68 1.66", "S 0.83 -3.43 -1.08", "Sn 2.96 1.70 -0.58", "S 4.48 0.63 1.28", "S 2.75 -0.53 -1.54", "Sn 0.91 4.70 -0.26", "S 2.71 3.53 1.17", "S 1.10 2.77 -1.89", "Sn 4.54 -1.55 -0.04", "S 4.50 -3.69 -1.45", "S 4.83 2.78 -1.72", "Sn -4.54 1.55 0.04", "S -2.75 0.53 1.54", "S -4.48 -0.63 -1.28", "Sn -0.91 -4.70 0.26", "Sn -2.96 -1.70 0.58", "S -1.10 -2.77 1.89", "S -2.71 -3.53 -1.17"], "landing_from_above": ["Li -2.54 2.68 2.66", "Sn -0.90 1.46 -0.70", "Sn -2.73 4.73 -0.18", "S -0.86 3.41 1.09", "S -2.95 2.69 -1.67", "Sn 2.74 -4.71 0.09", "Sn 1.00 -1.41 0.39", "S 2.90 -2.68 1.60", "S 0.84 -3.51 -1.18", "Sn 2.81 1.60 -0.37", "S 4.56 0.55 1.39", "S 2.84 -0.63 -1.61", "Sn 0.97 4.74 -0.25", "S 2.70 3.70 1.30", "S 1.02 2.82 -1.88", "Sn 4.57 -1.56 -0.04", "S 4.53 -3.70 -1.46", "S 4.70 2.71 -1.58", "Sn -4.56 1.56 0.02", "S -2.81 0.53 1.60", "S -4.42 -0.63 -1.26", "Sn -0.92 -4.69 0.22", "Sn -2.94 -1.71 0.57", "S -1.07 -2.70 1.83", "S -2.72 -3.53 -1.20"], "top_of_the_path": ["Li 1.13 0.28 -0.16", "Sn -1.12 1.56 -0.21", "Sn -2.77 4.77 -0.11", "S -0.80 3.68 1.11", "S -2.90 2.66 -1.56", "Sn 2.73 -4.75 0.25", "Sn 0.79 -1.83 1.20", "S 3.00 -2.79 1.88", "S 0.83 -3.43 -0.84", "Sn 2.90 2.01 -1.43", "S 4.57 0.57 1.41", "S 2.77 -0.37 -1.59", "Sn 0.89 4.76 -0.52", "S 2.66 3.28 0.72", "S 0.95 3.01 -2.39", "Sn 4.56 -1.50 0.11", "S 4.42 -3.60 -1.33", "S 5.05 2.86 -1.95", "Sn -4.60 1.55 0.09", "S -2.75 0.69 1.62", "S -4.50 -0.57 -1.30", "Sn -0.94 -4.82 0.36", "Sn -2.77 -1.65 0.43", "S -1.13 -3.06 2.19", "S -2.63 -3.70 -1.20"]}, "run_times": ["relaxation with r²SCAN+rVV10 in our DFT code (3 atoms): 7 s on 8 vCPUs (AMD EPYC).", "starting structures, relaxed by the learned potential PET-MAD-S 1.6 (46 atoms): 40 s on 4 vCPUs (AMD EPYC).", "r²SCAN+rVV10 relaxations in our DFT code, with searches for lower electronic states, 24 runs (46 to 47 atoms): 23 to 272 s each on 16 vCPUs (AMD EPYC, AMD EPYC 9755, Intel Xeon).", "a search for resting places and paths, by the learned potential PET-MAD-S 1.6 (47 atoms): 367 s on 8 vCPUs (Intel Xeon).", "r²SCAN+rVV10 climbing elastic band in our DFT code, with a search for lower electronic states at its top, 3 runs (47 atoms): 532 to 842 s each on 16 vCPUs (Intel Xeon, Intel Xeon 6975P-C).", "single points in our DFT code, with searches for lower electronic states, by r²SCAN+rVV10, rev-vdW-DF2, RPBE, 4 runs (1 to 47 atoms): 42 to 485 s each on 16 vCPUs (AMD EPYC, AMD EPYC 9755, Intel Xeon).", "HSE06+rVV10 single point in our DFT code, started from r²SCAN+rVV10's, with searches for lower electronic states, 2 runs (47 atoms): 22 s each on one H100.", "single points in our DFT code, with searches for lower electronic states, by r²SCAN+rVV10 (46 atoms): 65 s on 16 vCPUs (Intel Xeon 6975P-C).", "HSE06+rVV10 single point in our DFT code, started from r²SCAN+rVV10's, with searches for lower electronic states, 2 runs (1 to 46 atoms): 14 to 21 s each on one H200.", "r²SCAN+rVV10 relaxation of the solid metal in our DFT code (1 atoms): 13 s on 8 vCPUs (AMD EPYC)."]}